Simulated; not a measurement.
{"formula": "PuSbTe", "space_group": "P4/nmm", "property": "surface energy and work function", "of": {"face": "(1 0 0)", "termination": "half a plane of PuSbTe, with PuSbTe at 2.16 Å beneath it as cut"}, "method": {"name": "r²SCAN+rVV10 on a slab", "program": "dft"}, "notes": ["The cut leaves half of one plane on each side, and a face that ends in a whole plane can have very different values.", "The cut breaks 10.1 Pu–Te (3.16 Å), 5.0 Pu–Sb (3.35 Å) and 5.0 Sb–Sb (3.06 Å) bonds per nm², for the two new faces together.", "The slab is bare and stoichiometric. A learned potential (PET-OMat) chose its cut and starting positions, from which r²SCAN+rVV10 relaxed it, with its middle held.", "The values leave out spin–orbit coupling.", "The remaining notes are on the crystal's structure and ground state.", "A partly filled 5f shell has several states in r²SCAN, and a calculation can end in one that is up to 0.1 eV per atom above the lowest, with another gap and another ranking of the magnetic orders. In our tests, r²SCAN's volumes for metals with moments on plutonium ran from 6% too small to 10% too large.", "The ground state's moments on plutonium are the spins alone, without the orbital moments that spin–orbit coupling brings. The real moments on plutonium, and their order, may be quite different, and in many such metals they vanish.", "DFT can miss strong correlation in the 5f bands of plutonium, so the real states at the Fermi level may be quite different.", "r²SCAN+rVV10 can give a metal moments that are too large, or that the real one lacks, and can choose the wrong order."], "caution": "Some of these results are doubtful; see the notes after them.", "values": {"surface_energy_J_per_m2": null, "work_function_eV": null}, "structure": {"origin_choice": 2, "cell": {"a": 4.324, "c": 9.202}, "sites": [["Pu", "2c", 0.25, 0.25, 0.2778], ["Sb", "2a", 0.75, 0.25, 0], ["Te", "2c", 0.25, 0.25, 0.6337]], "relaxed_in": "r²SCAN+rVV10", "starting_structure": "a calculated one from the Materials Project", "slab": {"atoms": 36, "thickness_A": 13.0, "surface_cell": {"a": 4.32, "b": 18.4, "gamma": 90.0}}}, "ground_state": {"method": "r²SCAN+rVV10", "program": "dft", "energy_above_hull_meV_per_atom": 0, "magnetic_order": "antiferromagnetic"}, "notes_on_the_results": {"notes": ["The slab, or the cell that it's set against, may not have kept the crystal's state of spins and orbitals. So its figures are unreliable, and none is given as a value."], "on_the_method": {"known_error": "None applies, since it gives no value."}}, "run_times": {"this_property": ["The learned potential PET-OMat, first guess at the structure, which DFT may not use (12 atoms): 7 s on 4 vCPUs (AMD EPYC).", "The learned potential PET-OMat, screening and relaxations of candidate slabs, 3 runs (at most 96 atoms): from 46 s (1 face) to 2.6 min (12 faces) on 16 vCPUs (AMD EPYC), summing to 4.4 min.", "r²SCAN+rVV10 relaxation in a fixed cell, 3 runs (spin-polarised, cell with vacuum): from 2.0 min (12 atoms, 81 k-points, 4 steps) to 2.1 h (36 atoms, 18 k-points, 5 steps) on 16 vCPUs (Intel Xeon), summing to 2.6 h.", "r²SCAN+rVV10 relaxation in a fixed cell (36 atoms, 18 k-points, spin-polarised, cell with vacuum, 4 steps): 70 min on 32 vCPUs (Intel Xeon).", "r²SCAN+rVV10 single point, 4 runs (12 atoms, spin-polarised): from 36 s (585 k-points) to 3.7 min (663 k-points) on 16 vCPUs, summing to 7.3 min.", "r²SCAN+rVV10 single point, 3 runs (36 atoms, 39 k-points, spin-polarised, cell with vacuum): 60 min to 3.2 h each on 32 vCPUs (Intel Xeon), summing to 5.3 h.", "r²SCAN+rVV10 single point, with its SCF unconverged, 3 runs (36 atoms, 39 k-points, spin-polarised, cell with vacuum): 12 to 75 min each on 16 vCPUs, summing to 2.0 h.", "r²SCAN+rVV10 relaxation in a fixed cell, with its SCF unconverged (36 atoms, 18 k-points, spin-polarised, cell with vacuum): 30 min on 16 vCPUs (Intel Xeon).", "Together these used 289 vCPU-hours.", "These runs were for 4 cuts of its faces together."]}}